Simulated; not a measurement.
{"formula": "HfZr2NiPd3As4", "space_group": "Pm", "property": "plasma frequency and Fermi velocity", "method": {"name": "r²SCAN", "program": "The DFT code and BoltzTraP2 26.3.1", "known_error": "In our tests on 28 metals, its plasma frequencies missed the measured ones by 13% in the median and were mostly too high, most of all in the magnets Fe and FeSn, at 1.7 and 2.6 times the measured."}, "notes": ["BoltzTraP2 interpolated the bands from 2126 irreducible k-points. The sums over the Fermi surface are at 300 K, without spin–orbit coupling. The plasma frequency is Drude's, unscreened. All electrons are taken to have one mean free path λ, which isn't calculated. Correlations that make electrons heavier are left out."], "caution": "Some of these results are doubtful; see the notes after them.", "structure": {"cell": {"a": 6.589, "b": 3.893, "c": 7.588, "beta": 90.34}, "sites": [["Hf", "1a", 0, 0, 0], ["Zr", "1a", 0.4948, 0, 0.8701], ["Zr", "1b", 0.9251, 0.5, 0.3791], ["Ni", "1b", 0.8318, 0.5, 0.7486], ["Pd", "1a", 0.0872, 0, 0.6306], ["Pd", "1a", 0.6108, 0, 0.2558], ["Pd", "1b", 0.3108, 0.5, 0.132], ["As", "1a", 0.2128, 0, 0.3185], ["As", "1a", 0.6992, 0, 0.5769], ["As", "1b", 0.2132, 0.5, 0.8067], ["As", "1b", 0.7172, 0.5, 0.0504]], "relaxed_in": "r²SCAN", "starting_structure": "a calculated one from the Open Quantum Materials Database"}, "values": {"plasma_frequency_eV": 1.02, "rms_fermi_velocity_1e5_m_per_s": 2.72, "resistivity_times_mean_free_path_1e-16_ohm_m2": 138, "lowest_plasma_frequency_eV": 0.78, "highest_plasma_frequency_eV": 1.12, "resistivity_times_mean_free_path_along_best_axis_1e-16_ohm_m2": 100, "resistivity_times_mean_free_path_along_worst_axis_1e-16_ohm_m2": 237}, "ground_state": {"method": "r²SCAN", "program": "dft", "energy_above_hull_meV_per_atom": 19, "magnetic_order": "none"}, "notes_on_the_results": {"notes": ["The plasma frequency is 1.12 eV along b, 1.11 at 18° from [10−1] and 0.78 at 10° from [101], with a root mean square of 1.02. On their own k-mesh, these sums have 0.095 states per eV and atom at the Fermi level.", "The resistivity times λ is 100 × 10⁻¹⁶ Ω m² along b, 132 at 21° from [10−1] and 237 at 13° from [101], with a harmonic mean of 138.", "In this method it has few carriers, whose number rests on a slight overlap of the bands, so these figures are only rough."]}, "run_times": {"this_property": ["r²SCAN single point with band energies, 8 runs (11 atoms, 216 k-points): from 23 s (bands at 105 k-points) to 2.7 min (bands at 1,063 k-points) on 16 vCPUs (Intel Xeon), summing to 10 min.", "BoltzTraP2, band interpolation and Boltzmann transport, 4 runs (11 atoms, 4 bands): from 2 s (105 irreducible k-points) to 21 s (2,126 irreducible k-points) on 4 vCPUs (AMD EPYC), summing to 30 s.", "Together these used 2.8 vCPU-hours."]}}